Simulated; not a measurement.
{"title": "Bi (adatom) + Si (top layer) → Bi (top layer) + Si (adatom), on Si₀.₇₅Ge₀.₂₅(001)-2×1, strained to the lattice of Si (−1.0%), with its path", "sort": "an adatom's exchange into the top layer", "process": "epitaxy on Si₀.₇₅Ge₀.₂₅ from the vapour, or its doping, pretreatment or contamination", "equation": "Bi (adatom) + Si (top layer) → Bi (top layer) + Si (adatom)", "surface": "Si₀.₇₅Ge₀.₂₅(001)-2×1, strained to the lattice of Si (−1.0%): rows of dimers, eight to a cell. It is clean. Before the step it holds one adatom, in the lowest place that was found outside the top layer. The displaced atom ends wherever the lowest path that was found leaves it, which needn't be its own lowest place.", "series": [{"series": "an adatom's exchange into the top layer, as the dopant changes (crystal: Si₀.₇₅Ge₀.₂₅; face: (001)-2×1; cover: none; strain: that of growth on Si)", "what_changes": "the dopant", "here": "Bi"}, {"series": "an adatom's exchange into the top layer, as the crystal changes (dopant: Bi; face: (001)-2×1; cover: none; strain: that of growth on Si)", "what_changes": "the crystal", "here": "Si₀.₇₅Ge₀.₂₅"}], "method": {"slab": "The slab has 7 atomic layers, and was built, before its strain, at the weighted mean of the r²SCAN+rVV10 lattice constants of Si and Ge. Its atoms are in one fixed random arrangement, apart from the site's, and other arrangements would give other values. Its lowest two layers are held, as is the underside's ending of H. The top's reconstruction and cover were chosen, and weren't tested against others. For this record DFT relaxed all but the 64 held atoms of the slab's 145 (BiGe₂₇Si₈₅H₃₂), in a periodic cell of 15.37 by 15.37 Å at 90° (2.36 nm²) that is 25 Å high.", "dft": "Plane-wave PAW DFT in our DFT code, with a cutoff of 510 eV (around which the plane waves fade out), the single k-point (0.25, 0.25), Gaussian smearing of 0.02 eV and a dipole correction. Structures were converged on r²SCAN+rVV10's own forces, to 0.03 eV/Å unless a doubt says otherwise, by our optimiser, in which a learned potential only chooses the next point. Each energy is then a single point with a search for lower electronic states, magnetic ones included. The values in HSE06-D3(BJ), rev-vdW-DF2 and RPBE are such single points on r²SCAN+rVV10's structures, and not those methods' own minima or saddles. RPBE has no dispersion term, so can put a state that dispersion binds, as it does a large adsorbed molecule, far too high.", "search": "Paths were searched with the potential PET-MAD (PET-MAD-S 1.6, learned from r²SCAN without spin), with D3(BJ) added. It relaxed 32 chains of images to 8 given ends, and found 32 paths, repeats included. 5 of the lowest paths were then tried in DFT. The record gives one that runs downhill from the gas if there is one, and otherwise the lowest, preferring those without side reactions. Each saddle has a negative curvature in DFT, and was followed down on both sides. A lower path, or another reaction altogether, may exist.", "zero_point_terms": "They are harmonic, from the vibrations of 5 atoms at and around the reacting bonds, with all the others held. Each is for r²SCAN+rVV10's own states, and needn't suit a method whose value is between others. ", "warnings": "The optimiser's points go through the program's interface for dynamics, which can warn of a trajectory's energy whenever the search jumps to an unrelated structure. A real change of electronic state at a given structure shows against its single point, and is then listed as a doubt."}, "known_errors": ["This sort of step hasn't been checked against measurements. Where 17 of our saddles' energies from the gas were set against experiments, mostly for small molecules on silicon and metals, r²SCAN+rVV10 was off by 0.38 eV on average (70% of their mean size), and too low in 16. On the same structures the error was 0.30 eV (55%) in rev-vdW-DF2, 0.28 eV (51%) in RPBE.", "In 94 random steps of this kind, a second search with two to four times the tries found a path more than 0.1 eV lower, or one with no barrier, in 6, where barriers averaged 1.0 eV. Six slower ones hadn't ended, and neither search can find a mechanism that wasn't among its routes.", "On our structures, mostly of non-metals, VASP's single points repeated 133 of r²SCAN+rVV10's barriers to 0.008 eV on average (1% of their mean size), and 159 reaction energies to 0.012 eV (1%). A finer k-mesh moved such values by under 0.01 eV on average (under 1%), and by 0.17 eV at most.", "Energies are electronic ones, extrapolated to no smearing, with no zero-point, thermal or entropy terms and no spin–orbit coupling. They hold for this slab and coverage, and the slab's size wasn't varied for this case."], "doubts": ["Some of these results are doubtful; see the notes after them."], "reacting_bonds": {"site_and_mechanism": "the Bi adatom takes a top Si atom's place, and pushes it out onto the surface"}, "outcome": "6 saddles were found on the path.", "values": [{"quantity": "barrier", "definition": "The energy of saddle 4 less that of the surface before the step. It's the path's largest rise from a minimum to a later saddle. In HSE06-D3(BJ), another of the path's saddles or minima gives a larger value, which is the one given.", "eV": {"r²SCAN+rVV10": 1.32, "HSE06-D3(BJ)": 1.18, "rev-vdW-DF2": 1.01, "RPBE": 1.28}, "agreement": "The slab's 3 methods with dispersion span 0.31 eV, or 23% of r²SCAN+rVV10's value.", "zero_point_term_to_add_eV": {"r²SCAN+rVV10": -0.03}}, {"quantity": "reverse barrier", "definition": "The energy of saddle 4 less that of the path's end. It's the largest such rise on the way back from the path's end. In HSE06-D3(BJ), another of the path's saddles or minima gives a larger value, which is the one given.", "eV": {"r²SCAN+rVV10": 1.39, "HSE06-D3(BJ)": 1.25, "rev-vdW-DF2": 1.17, "RPBE": 1.24}, "agreement": "The slab's 3 methods with dispersion span 0.22 eV, or 16% of r²SCAN+rVV10's value.", "zero_point_term_to_add_eV": {"r²SCAN+rVV10": -0.02}}, {"quantity": "reaction energy", "definition": "The energy of the path's end less that of the surface before the step. It's negative where the step releases energy. The product is the minimum in which this path ends, and may not be the lowest.", "eV": {"r²SCAN+rVV10": -0.07, "HSE06-D3(BJ)": -0.07, "rev-vdW-DF2": -0.16, "RPBE": 0.04}, "agreement": "The slab's 3 methods with dispersion agree on the sign, and span 0.09 eV. RPBE, without dispersion, has the opposite sign to r²SCAN+rVV10.", "zero_point_term_to_add_eV": {"r²SCAN+rVV10": -0.01}}, {"quantity": "reaction energy to the lowest product found", "definition": "The same equation's energy, to the lowest product of a separate search over sites and conformers, which a learned potential proposed and DFT relaxed. No path to that product was calculated. This case's series take this value. In it Si4 is bonded to Si15, Si3 and Si31; Bi145 is bonded to Si20, Ge32 and Si3.", "eV": {"r²SCAN+rVV10": -0.24, "HSE06-D3(BJ)": -0.28, "rev-vdW-DF2": -0.26, "RPBE": -0.08}, "agreement": "The slab's 3 methods with dispersion agree on the sign, and span 0.04 eV, or 17% of r²SCAN+rVV10's value. RPBE, without dispersion, has the same sign as r²SCAN+rVV10."}], "rate_constants": {"about": "log₁₀ of rates in s⁻¹ over one saddle at one site, by harmonic transition-state theory. Each takes its method's energies, and r²SCAN+rVV10's quantum vibrations of the atoms that the zero-point terms cover, with those under 50 cm⁻¹ raised to that. The spread is that of the methods with dispersion. It isn't the whole error, since tunnelling, other paths, anharmonic motion and the other atoms' entropy are left out. None is given where a barrier is too low for the theory, or from a molecule that the method binds by under 3kT. They haven't been checked against measurements, and aren't rates of growth or etching.", "tables": [{"of": "From the surface before the step over saddle 4. In HSE06-D3(BJ) another saddle or minimum gives a larger rise, so there the step is probably slower.", "rates": [{"celsius": 400, "log10_per_second": {"r²SCAN+rVV10": 3.4, "HSE06-D3(BJ)": 4.8, "rev-vdW-DF2": 5.7, "RPBE": 3.7}, "spread_in_decades": 2.3}, {"celsius": 600, "log10_per_second": {"r²SCAN+rVV10": 5.7, "HSE06-D3(BJ)": 6.7, "rev-vdW-DF2": 7.4, "RPBE": 5.9}, "spread_in_decades": 1.7}, {"celsius": 800, "log10_per_second": {"r²SCAN+rVV10": 7.1, "HSE06-D3(BJ)": 7.9, "rev-vdW-DF2": 8.5, "RPBE": 7.2}, "spread_in_decades": 1.4}, {"celsius": 1000, "log10_per_second": {"r²SCAN+rVV10": 8.0, "HSE06-D3(BJ)": 8.8, "rev-vdW-DF2": 9.3, "RPBE": 8.2}, "spread_in_decades": 1.3}]}, {"of": "Backwards from the path's end over saddle 4. In HSE06-D3(BJ) another saddle or minimum gives a larger rise, so there the step is probably slower. ", "rates": [{"celsius": 400, "log10_per_second": {"r²SCAN+rVV10": 2.8, "HSE06-D3(BJ)": 4.1, "rev-vdW-DF2": 4.4, "RPBE": 3.9}, "spread_in_decades": 1.6}, {"celsius": 600, "log10_per_second": {"r²SCAN+rVV10": 5.1, "HSE06-D3(BJ)": 6.2, "rev-vdW-DF2": 6.4, "RPBE": 6.0}, "spread_in_decades": 1.3}, {"celsius": 800, "log10_per_second": {"r²SCAN+rVV10": 6.6, "HSE06-D3(BJ)": 7.5, "rev-vdW-DF2": 7.6, "RPBE": 7.3}, "spread_in_decades": 1.0}, {"celsius": 1000, "log10_per_second": {"r²SCAN+rVV10": 7.6, "HSE06-D3(BJ)": 8.4, "rev-vdW-DF2": 8.5, "RPBE": 8.2}, "spread_in_decades": 0.9}]}]}, "notes": ["HSE06-D3(BJ)'s values are less sure, since the program warned of the surface before the step, saddle 1, saddle 2, saddle 3, saddle 4, saddle 5, saddle 6 and the path's end (dispersion reference change)."], "states": {"about": "All of these are r²SCAN+rVV10's, unless a key names another method. An atom's number is its place in the cell, and a bonded neighbour is any atom within about 1.3 times the sum of the covalent radii, which at a saddle can be a mere contact. Energies count from the surface before the step, with any arriving gas far away. An imaginary wavenumber is from DFT's curvature along a direction that the optimiser's model gave, so its size is a lower limit. Bader's charges are left out where their basins were doubtful, and on a slab with covalent bonds between like atoms, where their signs can mislead. Löwdin's are on another scale, and are too positive by the electrons that their orbitals miss, as their mean shows. Atoms' moments are Hirshfeld's. A slab's gap and edges are those of the whole thin slab at its k-points, surface states and underside included, so they aren't the material's own. Those points omit Γ, so they can overstate even the slab's gap, and serve only to compare states. The dipole is the whole cell's, and is positive where its positive end is on top.", "in_order": [{"state": "the surface before the step", "is": "a minimum", "energy_eV": 0.0, "bonded_neighbours_Å": {"Si3": "Si31 2.34, Si4 2.36, Ge19 2.38, Bi145 2.68", "Bi145": "Si4 2.66, Si3 2.68"}, "loewdin_charges_e": {"Si3": 0.01, "Bi145": 0.18, "mean of all atoms": 0.04}, "moments_muB": {"cell": 1.0, "Bi145": 0.81}, "gap_eV": {"r²SCAN+rVV10": 0.7, "HSE06-D3(BJ)": 1.08}, "band_edges_from_the_vacuum_eV": {"r²SCAN+rVV10": {"highest_filled": -5.14, "lowest_empty": -4.43}, "HSE06-D3(BJ)": {"highest_filled": -5.29, "lowest_empty": -4.21}}, "dipole_e_Å": -0.02}, {"state": "the path's start", "is": "a minimum", "energy_eV": 0.0}, {"state": "saddle 1", "is": "a saddle", "energy_eV": 0.67, "imaginary_wavenumber_per_cm": 30, "bonded_neighbours_Å": {"Si3": "Ge19 2.37, Si31 2.39, Si4 2.40, Bi145 2.73", "Bi145": "Si3 2.73, Ge7 2.81"}, "loewdin_charges_e": {"Si3": 0.04, "Bi145": 0.23, "mean of all atoms": 0.04}, "moments_muB": {"cell": 1.0, "Bi145": 0.7}, "gap_eV": {"r²SCAN+rVV10": 0.42, "HSE06-D3(BJ)": 0.71}, "dipole_e_Å": -0.06, "other_bonds_since_the_reactants": "Ge7–Bi145 formed, and Si4–Bi145 parted"}, {"state": "intermediate 1", "is": "a minimum", "energy_eV": 0.61, "other_bonds_since_the_reactants": "Ge7–Bi145 and Ge19–Bi145 formed, and Si4–Bi145 parted"}, {"state": "saddle 2", "is": "a saddle", "energy_eV": 0.62, "imaginary_wavenumber_per_cm": 56, "bonded_neighbours_Å": {"Si3": "Si31 2.38, Si4 2.43, Ge19 2.40, Bi145 2.72", "Bi145": "Si3 2.72, Ge7 2.78, Ge19 3.10"}, "loewdin_charges_e": {"Si3": 0.04, "Bi145": 0.24, "mean of all atoms": 0.04}, "moments_muB": {"cell": 1.0, "Bi145": 0.56, "Si8": 0.14}, "gap_eV": {"r²SCAN+rVV10": 0.32, "HSE06-D3(BJ)": 0.63}, "dipole_e_Å": -0.1, "other_bonds_since_the_reactants": "Ge7–Bi145 and Ge19–Bi145 formed, and Si4–Bi145 parted"}, {"state": "intermediate 2", "is": "a minimum", "energy_eV": 0.36, "other_bonds_since_the_reactants": "Ge7–Bi145 and Ge19–Bi145 formed, and Si4–Bi145 parted"}, {"state": "saddle 3", "is": "a saddle", "energy_eV": 1.16, "imaginary_wavenumber_per_cm": 56, "bonded_neighbours_Å": {"Si3": "Si4 2.35, Si31 2.45, Ge19 2.49, Bi145 2.56", "Bi145": "Si3 2.56, Si31 3.09, Ge19 3.23, Ge2 3.26"}, "loewdin_charges_e": {"Si3": 0.08, "Bi145": 0.29, "mean of all atoms": 0.04}, "moments_muB": {"cell": 1.0, "Bi145": 0.65}, "gap_eV": {"r²SCAN+rVV10": 0.46, "HSE06-D3(BJ)": 0.79}, "dipole_e_Å": -0.17, "other_bonds_since_the_reactants": "Ge2–Bi145, Ge19–Bi145 and Si31–Bi145 formed, and Si4–Bi145 parted"}, {"state": "intermediate 3", "is": "a minimum", "energy_eV": 0.13, "other_bonds_since_the_reactants": "Si15–Bi145 and Si31–Bi145 formed, and Si4–Bi145 parted"}, {"state": "saddle 4", "is": "a saddle", "energy_eV": 1.32, "imaginary_wavenumber_per_cm": 66, "bonded_neighbours_Å": {"Si3": "Si4 2.28, Ge19 2.52, Bi145 2.53", "Bi145": "Si3 2.53, Si31 2.73, Ge19 3.07"}, "loewdin_charges_e": {"Si3": 0.18, "Bi145": 0.29, "mean of all atoms": 0.04}, "moments_muB": {"cell": 1.0, "Bi145": 0.19, "Si3": 0.18, "Si8": 0.13}, "gap_eV": {"r²SCAN+rVV10": 0.24, "HSE06-D3(BJ)": 0.45}, "dipole_e_Å": -0.18, "other_bonds_since_the_reactants": "Ge19–Bi145 and Si31–Bi145 formed, and Si3–Si31 and Si4–Bi145 parted"}, {"state": "intermediate 4", "is": "a minimum", "energy_eV": 1.1, "other_bonds_since_the_reactants": "Si3–Ge7, Ge19–Bi145 and Si31–Bi145 formed, and Si3–Si31 and Si4–Bi145 parted"}, {"state": "saddle 5", "is": "a saddle", "energy_eV": 1.26, "imaginary_wavenumber_per_cm": 59, "bonded_neighbours_Å": {"Si3": "Si4 2.26, Si20 2.55, Si8 2.86, Bi145 2.71", "Bi145": "Si3 2.71, Si31 2.73, Ge19 2.72"}, "loewdin_charges_e": {"Si3": 0.18, "Bi145": 0.2, "mean of all atoms": 0.04}, "moments_muB": {"cell": 1.0, "Si3": 0.27, "Si8": 0.16}, "gap_eV": {"r²SCAN+rVV10": 0.38, "HSE06-D3(BJ)": 0.65}, "dipole_e_Å": -0.17, "other_bonds_since_the_reactants": "Si3–Si8, Si3–Si20, Ge19–Bi145 and Si31–Bi145 formed, and Si3–Ge19, Si3–Si31 and Si4–Bi145 parted"}, {"state": "intermediate 5", "is": "a minimum", "energy_eV": 1.0, "other_bonds_since_the_reactants": "Si3–Si8, Si3–Si20, Ge19–Bi145 and Si31–Bi145 formed, and Si3–Ge19, Si3–Si31 and Si4–Bi145 parted"}, {"state": "saddle 6", "is": "a saddle", "energy_eV": 1.08, "imaginary_wavenumber_per_cm": 160, "bonded_neighbours_Å": {"Si3": "Si4 2.27, Si8 2.52, Si20 2.83, Bi145 2.84", "Bi145": "Ge19 2.71, Si31 2.76, Si3 2.84"}, "loewdin_charges_e": {"Si3": 0.1, "Bi145": 0.25, "mean of all atoms": 0.04}, "moments_muB": {"cell": 1.0, "Si4": 0.32, "Si3": 0.16}, "gap_eV": {"r²SCAN+rVV10": 0.41, "HSE06-D3(BJ)": 0.72}, "dipole_e_Å": -0.18, "other_bonds_since_the_reactants": "Si3–Si8, Si3–Si20, Ge19–Bi145 and Si31–Bi145 formed, and Si3–Ge19, Si3–Si31 and Si4–Bi145 parted"}, {"state": "the path's end", "is": "a minimum", "energy_eV": -0.07, "bonded_neighbours_Å": {"Si3": "Si4 2.35, Si8 2.36, Si20 2.46", "Bi145": "Si31 2.68, Si4 2.73, Ge19 2.72"}, "loewdin_charges_e": {"Si3": 0.1, "Bi145": 0.2, "mean of all atoms": 0.04}, "moments_muB": {"cell": 1.0, "Si3": 0.4}, "gap_eV": {"r²SCAN+rVV10": 0.53, "HSE06-D3(BJ)": 0.82}, "dipole_e_Å": -0.18, "other_bonds_since_the_reactants": "Si3–Si8, Si3–Si20, Ge19–Bi145 and Si31–Bi145 formed, and Si3–Ge19, Si3–Si31 and Si3–Bi145 parted"}]}, "structures": {"about": "Positions in Å of the reacting groups and the atoms that hold them, with the vacuum along +z. The slab is periodic in its plane, so two bonded atoms may be printed a cell apart. The minima and saddles are r²SCAN+rVV10's.", "the path's start": "Ge2 3.26 0.00 15.53; Si3 8.36 -0.05 15.02; Si4 10.72 0.03 15.05; Ge7 8.27 3.83 15.69; Si8 10.52 3.89 14.75; Ge19 7.78 2.03 14.00; Si20 11.42 1.93 13.87; Si31 7.81 -2.04 13.93; Bi145 9.54 -0.04 17.43", "saddle 1": "Ge2 3.27 0.01 15.54; Si3 8.49 0.09 15.09; Si4 10.87 0.13 15.42; Ge7 8.40 3.64 15.29; Si8 10.71 3.85 14.66; Ge19 7.82 1.89 13.70; Si20 11.42 1.82 13.83; Si31 7.81 -1.94 14.05; Bi145 8.28 1.68 17.30", "saddle 2": "Ge2 3.29 0.01 15.54; Si3 8.53 0.06 15.13; Si4 10.93 0.05 15.49; Ge7 8.42 3.72 15.30; Si8 10.73 3.81 14.73; Ge19 7.83 1.88 13.72; Si20 11.45 1.77 13.91; Si31 7.81 -1.93 14.02; Bi145 7.12 1.73 16.73", "saddle 3": "Ge2 3.19 0.00 15.51; Si3 8.80 -0.04 15.11; Si4 11.12 0.04 15.43; Ge7 8.31 3.82 15.69; Si8 10.55 3.84 14.73; Ge19 7.82 1.99 14.05; Si20 11.43 1.84 13.90; Si31 7.84 -1.99 13.98; Bi145 6.40 -0.15 16.01", "saddle 4": "Ge2 3.24 -0.02 15.52; Si3 9.21 0.38 15.36; Si4 11.47 0.10 15.45; Ge7 8.35 3.86 15.72; Si8 10.59 3.83 14.74; Ge19 7.87 2.06 14.05; Si20 11.51 1.86 13.87; Si31 7.73 -2.10 13.94; Bi145 6.80 -0.27 15.74", "saddle 5": "Ge2 3.25 0.02 15.53; Si3 10.22 0.98 15.84; Si4 12.21 0.06 15.31; Ge7 8.14 3.87 15.63; Si8 10.47 3.65 14.87; Ge19 7.73 2.12 13.91; Si20 11.47 1.82 13.78; Si31 7.82 -1.99 13.98; Bi145 7.66 0.10 15.73", "saddle 6": "Ge2 3.26 0.02 15.53; Si3 10.41 1.55 16.33; Si4 11.57 0.03 15.11; Ge7 8.16 3.91 15.62; Si8 10.55 3.67 14.98; Ge19 7.72 2.14 13.93; Si20 11.42 1.88 13.70; Si31 7.87 -1.95 14.00; Bi145 8.00 0.16 15.77", "the path's end": "Ge2 3.26 0.01 15.52; Si3 11.89 1.98 16.05; Si4 10.77 0.16 15.09; Ge7 8.24 3.84 15.68; Si8 10.68 3.75 15.06; Ge19 7.74 2.08 14.01; Si20 11.42 1.96 13.64; Si31 7.81 -2.05 13.93; Bi145 8.11 -0.04 15.69"}, "notes_on_the_results": {"doubts": ["The program warned of the lowest product in HSE06-D3(BJ) (dispersion reference change)."]}, "run_times": ["relaxations with the learned potential PET-MAD and D3(BJ), 5 runs (145 atoms): 74 to 730 s each on 8 vCPUs (AMD EPYC, Intel Xeon).", "r²SCAN+rVV10 relaxation in our DFT code, with the learned potential PET-MAD choosing the steps, 10 runs (145 atoms): 262 to 1,886 s each on 16 vCPUs (AMD EPYC, Intel Xeon).", "r²SCAN+rVV10 single point in our DFT code, with a search for lower electronic states, 23 runs (145 atoms): 201 to 1,158 s each on 16 vCPUs (AMD EPYC, Intel Xeon, Intel Xeon 6975P-C).", "search for the step's paths with the learned potential PET-MAD and D3(BJ) (145 atoms): 6,521 s on 16 vCPUs (AMD EPYC).", "r²SCAN+rVV10 search for saddles and their ends in our DFT code, with the learned potential PET-MAD choosing the steps (145 atoms): 28,777 s on 16 vCPUs (Intel Xeon).", "rev-vdW-DF2 single point in our DFT code, with a search for lower electronic states, 2 runs (145 atoms): 139 to 458 s each on 16 vCPUs (Intel Xeon).", "RPBE single point in our DFT code, with a search for lower electronic states, 2 runs (145 atoms): 94 to 110 s each on 16 vCPUs (AMD EPYC).", "HSE06-D3(BJ) single point in our DFT code, with a search for lower electronic states, 2 runs (145 atoms): 25 s each on one H100.", "rev-vdW-DF2 single points on 7 structures in our DFT code, with a search for lower electronic states (145 atoms): 2,107 s on 16 vCPUs (Intel Xeon).", "RPBE single points on 7 structures in our DFT code, with a search for lower electronic states (145 atoms): 967 s on 16 vCPUs (AMD EPYC).", "HSE06-D3(BJ) single points on 7 structures in our DFT code, with a search for lower electronic states (145 atoms): 178 s on one H100.", "r²SCAN+rVV10 force constants by finite differences in our DFT code, 8 runs (145 atoms): 993 to 3,067 s each on 16 vCPUs (AMD EPYC, Intel Xeon)."]}